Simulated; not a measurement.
{"formula": "Cs3Hg2PdF9", "space_group": "P-3m1", "property": "band gap", "method": {"name": "HSE06, without phonons or spin–orbit coupling", "program": "dft", "known_error": "In our one test on a magnet of a 4d or 5d metal HSE06's gap was about 2 eV wider than the measured one, and in 44 magnetic insulators of 3d metals it missed by 0.7 eV on average."}, "notes": ["Whether the gap is direct is judged in the zone of the magnetic cell, which is twice as large as the crystal's primitive cell and folds its bands.", "Excitations within a partly filled d shell can absorb light far below this gap.", "Spin–orbit coupling, which is left out, may change this gap.", "The remaining notes are on the crystal's structure and ground state.", "r²SCAN can choose the wrong magnetic order, or give one to a crystal that really has none."], "caution": "The crystal's structure or ground state is in some doubt; see the notes after the results.", "values": {"band_gap_eV": 2.55, "gap_type": "indirect", "least_direct_gap_eV": 2.87, "band_gap_with_spin_orbit_eV": null}, "structure": {"cell": {"a": 6.385, "c": 7.826}, "sites": [["Cs", "1a", 0, 0, 0], ["Cs", "2d", "1/3", "2/3", 0.3344], ["Hg", "2d", "1/3", "2/3", 0.826], ["Pd", "1b", 0, 0, 0.5], ["F", "3e", 0.5, 0, 0], ["F", "6i", 0.1615, 0.8385, 0.66]], "relaxed_in": "r²SCAN", "starting_structure": "a calculated one from the Alexandria database"}, "ground_state": {"method": "r²SCAN", "program": "dft", "energy_above_hull_meV_per_atom": 7, "band_gap_eV": 1.21, "band_gap_with_spin_orbit_eV": 1.15, "magnetic_order": "antiferromagnetic"}, "notes_on_the_results": {"notes": ["HSE06 with spin–orbit coupling isn't set up here for magnets. The change that the coupling makes in r²SCAN would leave a gap of 2.49 eV, but what it does to this partly filled shell there needn't hold in HSE06.", "The remaining notes are on the crystal's structure and ground state.", "A non-collinear magnetic order, of which none was calculated, is likely to be lower."]}, "run_times": {"this_property": ["HSE06 single point with band energies (30 atoms, 16 k-points, bands at 6 k-points, spin-polarised): 2.1 min on 32 vCPUs (Intel Xeon)."]}}